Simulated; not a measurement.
{"formula": "Sn5Se4", "space_group": "P2_1/c", "property": "Bader charges", "method": {"name": "r²SCAN+rVV10, with Bader's analysis of the density", "program": "our DFT code", "known_error": "In our tests on over 100 crystals, our DFT code's and VASP's mean charges of an element differed by 0.01 e in the median, and by about 0.3 e at most, in perchlorates, where our DFT code's match a calculation with all the electrons."}, "notes": ["Sites are numbered by element in the order of the structure's list, and are given only where an element's atoms differ by 0.05 e or more.", "A Bader charge is not an oxidation state: in a salt it's usually smaller, and in an alloy it also counts how the atoms share the space.", "Our own script averages the atoms' charges, and gives any maximum of the density on a bond between two like atoms of a non-metal or metalloid to those atoms.", "The values leave out spin–orbit coupling."], "caution": "The crystal's structure or ground state is in some doubt; see the notes after the results.", "values": {"mean_charges_e": {"Sn": 0.67, "Se": -0.84}, "charges_of_unlike_sites_e": {"Sn1": 0.34, "Sn2": 0.85, "Sn3": 0.66}, "mean_basin_volumes_Å3": {"Sn": 26.4, "Se": 31.9}}, "structure": {"cell": {"a": 7.654, "b": 5.778, "c": 12.435, "beta": 109.32}, "sites": [["Sn", "2a", 0, 0, 0], ["Sn", "4e", 0.1825, 0.173, 0.7028], ["Sn", "4e", 0.3553, 0.7354, 1.0292], ["Se", "4e", 0.0967, 0.1333, 0.372], ["Se", "4e", 0.4298, 0.6148, 0.343]], "relaxed_in": "r²SCAN+rVV10", "starting_structure": "a calculated one from the Open Quantum Materials Database"}, "ground_state": {"method": "r²SCAN+rVV10", "program": "our DFT code", "energy_above_hull_meV_per_atom": 97, "magnetic_order": "none"}, "notes_on_the_results": {"notes": ["The remaining notes are on the crystal's structure and ground state.", "The crystal's relaxation moved far from the starting structure.", "In r²SCAN+rVV10, a gap as narrow as this crystal's is often half the real one, or less."]}, "run_times": {"this_property": ["Our DFT code, r²SCAN+rVV10 single point with Bader charges (18 atoms, 80 k-points): 33 s on 16 vCPUs (AMD EPYC)."]}}